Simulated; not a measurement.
{"formula": "Y4CPSe2", "space_group": "P2/m", "property": "electric field gradients and quadrupole couplings", "method": {"name": "r²SCAN", "program": "dft", "known_error": "In our tests on 74 crystals, 83 quadrupole couplings of various elements lay typically 10% from the measured ones, and within 25% four times in five, though small ones can be far off."}, "notes": ["The gradients are for atoms at rest. Vzz is the tensor's principal value of largest size. A site's number counts its element's sites in the structure's order."], "caution": "Some of these results are doubtful; see the notes after them.", "structure": {"cell": {"a": 6.81, "b": 3.895, "c": 6.965, "beta": 108.73}, "sites": [["Y", "2m", 0.2397, 0, 0.7814], ["Y", "2n", 0.2205, 0.5, 0.2114], ["C", "1a", 0, 0, 0], ["P", "1e", 0.5, 0.5, 0], ["Se", "1f", 0, 0.5, 0.5], ["Se", "1g", 0.5, 0, 0.5]], "relaxed_in": "r²SCAN", "starting_structure": "a calculated one from the Alexandria database"}, "values": {"sites": {"Y1": {"Vzz_1e21_V_per_m2": -1.11, "asymmetry": 0.77}, "Y2": {"Vzz_1e21_V_per_m2": -0.99, "asymmetry": 0.82}, "C": {"Vzz_1e21_V_per_m2": 0.14, "asymmetry": 0.94, "Vzz_axis": "at 58° to its shortest bond (to Y)"}, "P": {"Vzz_1e21_V_per_m2": 0.55, "asymmetry": 0.12}, "Se1": {"Vzz_1e21_V_per_m2": -2.51, "asymmetry": 0.88}, "Se2": {"Vzz_1e21_V_per_m2": -2.88, "asymmetry": 0.06}}}, "ground_state": {"method": "r²SCAN", "program": "dft", "energy_above_hull_meV_per_atom": 17, "magnetic_order": "none"}, "notes_on_the_results": {"notes": ["By Löwdin's projections, C's p orbital along the axis of Vzz holds 1.18 electrons, and the two across it 1.17 each on average. These counts move charge from anions to cations, so they compare only between sites with like neighbours, and to about 0.03 electron. In our tests an imbalance of under 0.2 electron followed the gradient poorly.", "At Y1, Y2, P, Se1 and Se2, a coarser mesh of k-points may change the gradient by up to a quarter, or by 0.04 × 10²¹ V/m² where it is small.", "Where the asymmetry is near 1, Vzz's sign and axis say little."]}, "run_times": {"this_property": ["r²SCAN single point with electric field gradients, 2 runs (8 atoms): 12 s (1,008 k-points) and 28 s (2,200 k-points) on 16 vCPUs (AMD EPYC).", "r²SCAN single point (8 atoms, 490 k-points): 12 s on 16 vCPUs (AMD EPYC).", "Together these used 14 vCPU-minutes."]}}